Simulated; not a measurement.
{"formula": "YMn9Fe3", "space_group": "C2/m", "property": "Bader charges", "method": {"name": "r²SCAN, with Bader's analysis of the density", "program": "our DFT code", "known_error": "In our tests on over 100 crystals, our DFT code's and VASP's mean charges of an element differed by 0.01 e in the median, and by about 0.3 e at most, in perchlorates, where our DFT code's match a calculation with all the electrons."}, "notes": ["Sites are numbered by element in the order of the structure's list, and are given only where an element's atoms differ by 0.05 e or more.", "A Bader charge is not an oxidation state: in a salt it's usually smaller, and in an alloy it also counts how the atoms share the space.", "Our own script averages the atoms' charges, and gives any maximum of the density on a bond between two like atoms of a non-metal or metalloid to those atoms.", "Electrons between the atoms, as in an electride, count as an atom's unless the density has a maximum there.", "The remaining notes are on the crystal's structure and ground state.", "r²SCAN puts the magnetic metals Cr, Fe and Co too low in energy beside many of their compounds, so one that has been made can seem unstable, most of all where that element is among its competing phases.", "A non-collinear magnetic order, of which none was calculated, may be lower.", "r²SCAN can give a metal moments that are too large, or that the real one lacks, and can choose the wrong order.", "r²SCAN's large moments on Mn made several metals' volumes over 5% too large in our tests."], "caution": "The crystal's structure or ground state is in some doubt; see the notes after the results.", "structure": {"cell": {"a": 4.787, "b": 12.633, "c": 6.691, "beta": 110.66}, "sites": [["Y", "2a", 0, 0, 0], ["Mn", "2d", 0, 0.5, 0.5], ["Mn", "8j", 0.1113, 0.3825, 0.2293], ["Mn", "8j", 0.1649, 0.1792, 0.348], ["Fe", "2c", 0, 0, 0.5], ["Fe", "4e", 0.25, 0.25, 0]], "relaxed_in": "r²SCAN", "starting_structure": "a calculated one from the Alexandria database"}, "values": {"mean_charges_e": {"Y": 1.64, "Mn": 0.01, "Fe": -0.56}, "charges_of_unlike_sites_e": {"Mn1": -0.17, "Mn2": -0.09, "Mn3": 0.14, "Fe1": -0.64, "Fe2": -0.52}, "mean_basin_volumes_Å3": {"Y": 15.5, "Mn": 14.4, "Fe": 14.6}}, "ground_state": {"method": "r²SCAN", "program": "our DFT code", "energy_above_hull_meV_per_atom": 74, "magnetic_order": "ferrimagnetic", "kind_of_order_is_decided_in_this_method": false}, "notes_on_the_results": {"notes": ["The remaining notes are on the crystal's structure and ground state.", "The magnetic order is undecided, since the lowest states are too close to rank with confidence."]}, "run_times": {"this_property": ["Our DFT code, r²SCAN single point with Bader charges (13 atoms, 600 k-points, spin-polarised): 2.0 min on 16 vCPUs (Intel Xeon)."]}}